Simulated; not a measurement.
{"formula": "Ca2Au3Zn4Ge", "space_group": "P-4m2", "property": "Mössbauer parameters", "of": {"nucleus": "197Au"}, "method": {"name": "r²SCAN", "program": "dft", "known_error": "Those of linear gold(I) were 11 to 38% too small, and those of square-planar gold(III) up to 1.9 mm/s off, most of all where the measured one is near zero."}, "notes": ["Spin–orbit coupling is left out, which can move the gradients at and beside Au. In our tests it moved some heavy elements' by next to nothing, and Bi's in Bi₂Se₃ by over half.", "The line was fitted to shifts from −1.47 to +2.45 mm/s, so one outside that range may be further off."], "structure": {"cell": {"a": 4.217, "c": 11.076}, "sites": [["Ca", "2g", 0, 0.5, 0.2448], ["Au", "1a", 0, 0, 0], ["Au", "2g", 0, 0.5, 0.638], ["Zn", "1c", 0.5, 0.5, 0.5], ["Zn", "1d", 0, 0, 0.5], ["Zn", "2g", 0, 0.5, 0.8646], ["Ge", "1b", 0.5, 0.5, 0]], "relaxed_in": "r²SCAN", "starting_structure": "a calculated one from the Alexandria database"}, "values": {"sites": {"Au1": {"isomer_shift_mm_per_s": null, "quadrupole_splitting_mm_per_s": -0.32, "Vzz_1e21_V_per_m2": -3.02, "asymmetry": 0, "Vzz_axis": "along c"}, "Au2": {"isomer_shift_mm_per_s": null, "quadrupole_splitting_mm_per_s": -1.55, "Vzz_1e21_V_per_m2": -14.5, "asymmetry": 0.1, "Vzz_axis": "along c (towards a neighbouring Zn)"}}}, "ground_state": {"method": "r²SCAN", "program": "dft", "energy_above_hull_meV_per_atom": 67, "magnetic_order": "none"}, "notes_on_the_results": {"notes": ["The parameters are for atoms at rest. Velocities are for the γ ray of 77.3 keV. The splitting has the sign of eQVzz, for the ground level's tabulated quadrupole moment Q of +547 mb (Stone, IAEA, INDC(NDS)-0833, 2021). A site's number counts its element's sites in the structure's order.", "At Au1 the isomer shift comes out as +3.42 mm/s.", "At Au2 the isomer shift comes out as +5.40 mm/s.", "By Löwdin's projections in the DFT code, Au1's d orbitals hold 9.71 electrons, and dxy + dx²−y² − (dxz + dyz)/2 − dz² is −0.01, with z along the axis of Vzz; Au2's d orbitals hold 9.75 electrons, and dxy + dx²−y² − (dxz + dyz)/2 − dz² is +0.01, with z along the axis of Vzz. These counts move charge from anions to cations, so they compare only between sites with like neighbours, and to about 0.03 electron. A positive imbalance makes Vzz more positive, but uneven p orbitals, which aren't counted, often outweigh it.", "The isomer shift is against a source in Pt, from the density at the nucleus by a straight line that is fitted to the measured shifts of 12 sites. It misses those by nearly a fifth of their range, so the shift isn't given as a value."]}, "run_times": {"this_property": ["r²SCAN single point with electric field gradients (10 atoms, 1,960 k-points): 2.1 min on 4 vCPUs (Intel Xeon).", "r²SCAN single point with electric field gradients on a coarser k-mesh as a check (10 atoms, 968 k-points): 79 s on 4 vCPUs (Intel Xeon).", "r²SCAN single point (10 atoms, 432 k-points): 41 s on 4 vCPUs (AMD EPYC).", "Together these used 16 vCPU-minutes."]}}